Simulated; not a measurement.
{"formula": "Ba2HCl2F", "space_group": "P4/nmm", "property": "electric field gradients and quadrupole couplings", "method": {"name": "r²SCAN", "program": "dft", "known_error": "In our tests on 74 crystals, 83 quadrupole couplings of various elements lay typically 10% from the measured ones, and within 25% four times in five, though small ones can be far off."}, "notes": ["The gradients are for atoms at rest. Vzz is the tensor's principal value of largest size. A coupling is the size of eQVzz/h, for the isotope's tabulated quadrupole moment Q (Stone, IAEA, INDC(NDS)-0833, 2021). A site's number counts its element's sites in the structure's order.", "Our tests had no ²H.", "The remaining notes are on the crystal's structure and ground state.", "The gap of a halide in r²SCAN is typically 25 to 35% too narrow, by our tests."], "structure": {"origin_choice": 2, "cell": {"a": 4.403, "c": 14.471}, "sites": [["Ba", "2c", 0.25, 0.25, 0.1036], ["Ba", "2c", 0.25, 0.25, 0.6021], ["H", "2a", 0.75, 0.25, 0], ["Cl", "2c", 0.25, 0.25, 0.3254], ["Cl", "2c", 0.25, 0.25, 0.8264], ["F", "2b", 0.75, 0.25, 0.5]], "relaxed_in": "r²SCAN", "starting_structure": "a calculated one, made by putting other elements into a structure from the Materials Project or the Crystallography Open Database and relaxing it with the learned potential PET-OMat"}, "values": {"sites": {"Ba1": {"Vzz_1e21_V_per_m2": 0.032, "asymmetry": 0.0, "isotope": "137Ba", "quadrupole_coupling_size_MHz": 0.182, "highest_NQR_line_MHz": 0.091}, "Ba2": {"Vzz_1e21_V_per_m2": 1.03, "asymmetry": 0.0, "isotope": "137Ba", "quadrupole_coupling_size_MHz": 5.9, "highest_NQR_line_MHz": 2.95}, "H": {"Vzz_1e21_V_per_m2": 0.0}, "Cl1": {"Vzz_1e21_V_per_m2": -1.36, "asymmetry": 0.0, "Vzz_axis": "along c (towards a neighbouring Ba)", "isotope": "35Cl", "quadrupole_coupling_size_MHz": 2.69, "highest_NQR_line_MHz": 1.35}, "Cl2": {"Vzz_1e21_V_per_m2": -0.84, "asymmetry": 0.0, "Vzz_axis": "along c (towards a neighbouring Ba)", "isotope": "35Cl", "quadrupole_coupling_size_MHz": 1.66, "highest_NQR_line_MHz": 0.832}, "F": {"Vzz_1e21_V_per_m2": 0.098, "asymmetry": 0.0}}}, "ground_state": {"method": "r²SCAN", "program": "dft", "energy_above_hull_meV_per_atom": 0, "magnetic_order": "none"}, "notes_on_the_results": {"notes": ["By Löwdin's projections, Cl1's p orbital along the axis of Vzz holds 1.84 electrons, and the two across it 1.83 each on average; Cl2's p orbital along the axis of Vzz holds 1.83 electrons, and the two across it 1.82 each on average. These counts move charge from anions to cations, so they compare only between sites with like neighbours, and to about 0.03 electron. In our tests an imbalance of under 0.2 electron followed the gradient poorly.", "At H, Vzz is under 0.005 in size, and is counted as zero."]}, "run_times": {"this_property": ["r²SCAN single point with electric field gradients (12 atoms, 144 k-points): 9 s on 4 vCPUs (Intel Xeon).", "r²SCAN single point (12 atoms, 144 k-points): 12 s on 4 vCPUs (Intel Xeon).", "Together these used 84 vCPU-seconds."]}}